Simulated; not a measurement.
{"formula": "Cu2MgO4", "space_group": "I4_1/a", "property": "point defect", "of": {"defect": "Al on Mg's site"}, "method": {"name": "DD-RSH-CAM supercell at one k-point, with the atoms held where r²SCAN left them after a search in PBEsol, and corrected for its size", "program": "VASP 6.6.1, with our DFT code for the band gap and the permittivities, and pydefect 0.10.1 for the correction", "known_error": "Seventeen donors' levels were 0.19 eV from measured ones on average, but the six deeper than 0.1 eV were 0.4 off and the worst 1.7."}, "notes": ["Charges from +1 to −1 were calculated, in a supercell of 84 atoms whose images lie 9.7 Å apart. There, at one mean-value k-point, away from Γ, VASP relaxed eleven defect structures with PBEsol, and then, with r²SCAN, the best at each charge that the defect held. A relaxation stops, often at its first step in the second functional, once it is predicted to gain under 4 meV more in the first or 8 meV in the second, and that gain is counted. One that runs out of steps may have up to 50 meV left. The size correction (after Kumagai and Oba) uses a static permittivity of 11 to 24 by axis.", "The remaining notes are on the crystal's structure and ground state.", "In our tests on oxides and fluorides of Cu or Ag that is beyond divalent, the gap in r²SCAN was typically 45 to 65% narrower than HSE06's, which may itself be too wide."], "caution": "Some of these results are doubtful; see the notes after them.", "structure": {"origin_choice": 2, "cell": {"a": 5.368, "c": 9.313}, "sites": [["Cu", "8c", 0, 0, 0], ["Mg", "4b", 0, 0.25, 0.625], ["O", "16f", 0.1569, 0.0468, 0.8272]], "relaxed_in": "r²SCAN", "starting_structure": "a calculated one from the Materials Project"}, "values": {"host_band_gap_eV": 2.7, "stable_charges": null, "transition_levels": null}, "ground_state": {"method": "r²SCAN", "program": "our DFT code", "energy_above_hull_meV_per_atom": 12, "magnetic_order": "none"}, "notes_on_the_results": {"notes": ["VASP then ran DD-RSH-CAM on two of the defect's structures and on the perfect cell, with the atoms held. Those are the states that were stable in r²SCAN or might become so, and the hybrid hasn't tested any other charge. The valence-band top is the perfect cell's highest level, moved by r²SCAN's step from its k-point to the true top, and the gap of 2.7 eV is DD-RSH-CAM's by our DFT code. DD-RSH-CAM's share of exact exchange falls from 100% at short range to 11% at long range, which is the inverse of the crystal's electronic permittivity, and is half way between at 0.3 Å. In our tests DD-RSH-CAM gives Cu₂O its measured gap, but makes those of CuCl, CuBr and CuI 0.5 to 0.8 eV too wide.", "The defect seems to be neutral at every Fermi level, with no level found in the gap. No positive state was found to be stable in the gap. No negative state was found to be stable in the gap.", "Counting from the valence-band top, the study from r²SCAN's energies, in HSE06's gap of 2.1 eV, has (+1/0) shallow, about 0.12 eV from the conduction-band bottom by a hydrogen-like model.", "At a charge of 0, with one unpaired electron, it has 6 O at 1.96 to 2.06 Å, where Mg had 8 O at 2.19 to 2.33 Å (of which 2 O are now 2.57 Å away), and lies 0.3 Å off the site.", "At a charge of 0, DD-RSH-CAM leaves a force of 1.0 eV/Å, net of any in the perfect cell, on an atom, so that state might gain up to some tenths of an eV by relaxing.", "At a charge of 0 the host's own atoms have taken moments in the hybrid, which the runs without spin lack. That can make it far too stable, so these levels and energies can't be trusted. At a charge of −1 the extra electrons spread widely from each of the search's usual starting structures that settled in PBEsol, whose conduction band lies too low. So four distorted starting structures were relaxed again at a k-point where that band lies 0.20 eV higher. None gave a settled structure with those electrons localised in the gap. A DX centre isn't ruled out.", "In our runs such a defect very seldom keeps an odd electron at every Fermi level, so another stable charge and its level may well have been missed. Only the nearest neighbours are listed, so longer bonds may be left out.", "The remaining notes are on the crystal's structure and ground state.", "The crystal's relaxation moved far from the starting structure."]}, "run_times": {"this_property": ["Our DFT code, r²SCAN DFPT permittivity and Born charges with their ground state (14 atoms, 6×6×6 k-mesh, further k-points of its own for the field's response): 11 s on 16 vCPUs (AMD EPYC).", "Our DFT code, RPA@r²SCAN dielectric matrix at one q-point with its ground state (14 atoms, 4 k-points, 1,204 empty bands, 150 eV screening cutoff): 15 s on 16 vCPUs (AMD EPYC).", "Our DFT code, DD-RSH-CAM single point (14 atoms, 5×5×5 k-mesh): 56 s on 16 vCPUs (AMD EPYC).", "Our DFT code, DD-RSH-CAM's screened stand-in single point with band energies (14 atoms, 5×5×5 k-mesh, bands at 1 k-point): 95 s on 16 vCPUs (AMD EPYC).", "Our DFT code, r²SCAN single point (14 atoms, 75 k-points): 6 s on 4 vCPUs (AMD EPYC).", "Our DFT code, HSE06 single point with band energies (14 atoms, 5×5×5 k-mesh, bands at 1 k-point): 52 s on 16 vCPUs (AMD EPYC).", "Our DFT code, r²SCAN single point with band energies (14 atoms, 128 k-points, bands at 4 k-points): 9 s on 4 vCPUs (AMD EPYC).", "Our DFT code, r²SCAN DFPT Γ-point phonons, permittivity and Born charges with their ground state (14 atoms, 6×6×6 k-mesh, further k-points of its own for the field's response): 41 s on 16 vCPUs (AMD EPYC).", "pydefect, finite-size charge corrections, 10 runs: 2 to 3 s each on 4 vCPUs (AMD EPYC), summing to 29 s.", "Its runs, timed or not, include those on the perfect crystal, and the semilocal search for the defect's structures."]}}